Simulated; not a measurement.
{"defect": "Zr in place of Si", "place": "0.4 Å into the amorphous SiO₂ from interface 3, the second interface of SiO₂ with Hf₀.₅Zr₀.₅O₂", "stack": "Hf₀.₅Zr₀.₅O₂/SiO₂ on Si(001)", "series": ["Zr on the Si site of amorphous SiO₂ in a stack of Hf₀.₅Zr₀.₅O₂/SiO₂ on Si(001), by its depth at interface 3, the second interface of SiO₂ with Hf₀.₅Zr₀.₅O₂"], "model": "The clean cell has 289 atoms and is 10.9 × 10.9 Å in the plane. It repeats 16 Å of Si, 6 Å of amorphous SiO₂, 10 Å of amorphous Hf₀.₅Zr₀.₅O₂ and 6 Å of amorphous SiO₂, with no vacuum. The cell is a periodic stack of 16 Å of Si(001), at its own r²SCAN lattice in the plane, and 10 Å of amorphous Hf₀.₅Zr₀.₅O₂, of about 7.5 g/cm³, with 6 Å of amorphous SiO₂ between them on each side. The channel's two faces have 24 Si–O and 4 Si–H bonds, and 2 Si–Si between their own atoms. The film has just enough oxygen to close every shell. The learned potentials NEP89 and PET-MAD melted the film and cooled it over about 160 ps, with restraints that kept the faces' chosen bonds, the layers and a small dipole, and kept it from crystallising. It was chosen from several such quenches for a clean gap and a weak field in the channel, in r²SCAN, as HfO₂/SiO₂ on Si(001), whose elements were then changed. r²SCAN made and undid 12 defects in it, to let it settle, and relaxed its atoms and its period. A real interface has many local structures, and this is only one model.", "method": "Plane-wave PAW DFT in our DFT code, with waves that fade out about a cutoff of 510 eV and end at 561, the one k-point (¼, ¼, ¼) and 0.01 eV of Gaussian smearing. The meta-GGA r²SCAN and the screened hybrid HSE06 each relaxed all the atoms, at a fixed lattice. The learned potential PET-MAD, which knows no charge, relaxed 40 starts near this site and proposed 10 forms. Rough neutral single points, and then the relaxed states' orbitals, suggested which charges could be stable with the Fermi level between about -1.6 and 2.7 eV on HSE06's scale below. No charge past ±4 was tried, nor past ±2 in a cell that differs from the clean one only by an O atom or an added H. r²SCAN relaxed the likeliest forms, and some that were built by rule, with the charge 0 or −1. In each charge that it held, it also relaxed any new form among the lowest two that another learned potential found from those forms and 32 or more distortions. That search had two rounds, whose starts and forms are counted together, repeats included. The second had more and other distortions, and handed up to twice as many forms to r²SCAN. HSE06 relaxed the lowest of them and further starts, with the charge 0 or −1. Each charge's lowest state was then solved again, in every functional, with a free spin and a search for lower electronic states. A charge counts only if it stays at the defect. Its periodic images are removed by this study's own solution of Komsa and Pasquarello's model, with a Gaussian charge and a fitted dipole between layers of calculated permittivity, lined up at the far atoms. As a check, HSE06 relaxed each state again in a cell of twice the area, without that search. A layer's band edges are calculated apart, in the same functional on a k-mesh, and lined up by the potential at its inner atoms. They are the bulk material's, and lack a thin layer's confinement, though a monolayer's are those of the lone sheet. A crystal's have r²SCAN's shift from spin–orbit coupling, which nothing else has, and a glass's lie in the tails of its bands. No energy has vibrations or temperature.", "known_errors": "Against 10 measured levels of dangling bonds at Si and SiC under SiO₂, HSE06 was 0.58 eV off on average (28% of the gap). That failed our check, as it did no better between like cases than predicting no change. On Si its +1/0 levels were on average 0.31 eV too low (28%), and its 0/−1 levels 0.13 eV too high (12%). On SiC those of a C adatom over a second-layer C, which may not be the measured centre, were 2.01 eV too high (62%). Against 46 measured levels of main-group defects in bulk crystals, placed in the middle of such stacks' channels, HSE06 gave a value for 43, and was 0.13 eV off on average (7% of the gap). That missed our marks, but beat predicting no change between like cases. Against 24 measured levels of transition metals placed likewise, HSE06 was 0.18 eV off on average (13% of the gap). That passed our check. Against 9 measured levels in insulators, which are less surely assigned, HSE06 gave a value for 7, and was 0.54 eV off on average (8% of the insulator's calculated gap), mostly too low. That missed our marks, but beat predicting no change between like cases. Against 36 measured valence offsets at insulators, HSE06 was 0.73 eV off on average (36% of their size), mostly too low. That missed our marks, but beat predicting no change between like cases. HSE06's isotropic hyperfine couplings were a median of 22% from 9 measured ones. That missed our marks, but beat predicting no change between like cases. This stack's HSE06 barrier for holes from Si into amorphous SiO₂, as a mean over its interfaces, is 0.60 eV (13%) under the median of 4 laboratories' measurements. This stack's HSE06 barrier for electrons from the valence edge of Si into amorphous SiO₂, as a mean over its interfaces, is 0.63 eV (15%) under the median of 2 laboratories' measurements. A 4×4 k-mesh moved r²SCAN's formation energies of seven defects by up to 0.03 eV (about 1%) in a stack on Si that is 12 Å wide, and a Si vacancy's by 0.18 eV (about 5%) in one of 11 Å. The search for forms had one round unless the method says two, and it can miss a lower one, above all in a glass. After one round, a harder search put some charge over 0.1 eV lower in r²SCAN in 18 of 70 random defects, by 0.55 eV on average (19% of those formation energies) and up to 1.3. After two, a third round did so in 8 of 50 others, by 0.47 eV on average (23% of those formation energies) and up to 1.0. A state with fewer than two unpaired electrons had our DFT code's light search for lower electronic states, and its standard one lowered none of 180 such states. In 139 defects, VASP's r²SCAN levels on the same structures differed by 0.02 eV on average (0.8% of the first layer's HSE06 gap).", "notes": ["None of the other charges that were tried gave HSE06 a deep level in that range. This cell can't show a shallow level.", "The defect may have further levels in its own layer's wider gap, since a charge whose orbital lies in the bands of Si can't be kept on it here."], "conventions": "Edges, levels and orbitals count from each functional's own valence edge of Si, where that layer comes nearest to the defect. A formation energy has the Fermi level there, and exchanges atoms with hcp Zr and Si. A solid element has its r²SCAN structure, a dense k-mesh, and no spin unless it's Cr, Mn, Fe, Co or Ni. A hybrid's energy for a metal is a doubtful zero, as the program often warned there of an unstable state, and its search lowered Co and Ni by 0.1 to 0.3 eV an atom. Atoms keep their numbers in the clean stack. The near atoms' places count from the defect's centre, with z across the layers. Each is at its periodic image nearest that, so a bond may cross the cell's edge. An IAO charge is an atom's charge in our DFT code's intrinsic atomic orbitals.", "the_site_in_the_clean_stack_in_HSE06": {"atoms": [{"atom": "Si181", "bonds_angstrom": ["O 1.603", "O 1.628", "O 1.630", "O 1.630"], "bond_angles_degrees": [102.7, 108.7, 109.0, 109.6, 110.2, 115.9], "iao_charge": 1.77}]}, "band_edges_eV": {"HSE06": {"Si": {"valence": 0.0, "conduction": 1.13}, "amorphous Hf₀.₅Zr₀.₅O₂": {"valence": -3.29, "conduction": 2.02}, "amorphous SiO₂": {"valence": -3.85, "conduction": 3.62}}, "HISS": {"Si": {"valence": 0.0, "conduction": 1.41}, "amorphous Hf₀.₅Zr₀.₅O₂": {"valence": -3.7, "conduction": 2.41}, "amorphous SiO₂": {"valence": -4.37, "conduction": 4.17}}, "TASK": {"Si": {"valence": 0.0, "conduction": 1.0}, "amorphous Hf₀.₅Zr₀.₅O₂": {"valence": -3.05, "conduction": 1.95}, "amorphous SiO₂": {"valence": -3.62, "conduction": 4.87}}, "r²SCAN": {"Si": {"valence": 0.0, "conduction": 0.76}, "amorphous Hf₀.₅Zr₀.₅O₂": {"valence": -2.8, "conduction": 1.42}, "amorphous SiO₂": {"valence": -3.27, "conduction": 3.09}}, "G₀W₀ from HSE06, in the bulk crystal, on HSE06's scale, with no like correction to the defect's levels": {"known_error": "G₀W₀'s edges aren't shown to be better than the hybrids'. It has no vertex terms or vibrations, its gap of Si is 1.41 eV, or 26% over the 1.12 measured at room temperature, and a start from r²SCAN made seven crystals' gaps 6 to 15% narrower.", "Si": {"valence": -0.55, "conduction": 0.86}}}, "lowest held charges as the Fermi level rises through the gap of Si": {"HSE06": ["0"], "HISS": ["0"], "TASK": ["0"], "r²SCAN": ["0"]}, "charge_states": [{"charge": "0", "formation_energy_eV": {"HSE06": -1.06, "HISS": -1.16, "r²SCAN": -1.04}, "in_HSE06": {"net_spin_moment_mu_B": 0, "atoms": [{"atom": "Zr290", "bonds_angstrom": {"O267": 1.955, "O235": 1.969, "O209": 1.994, "O159": 2.039, "O210": 2.343, "O280": 2.501}, "iao_charge": 1.64}, {"atom": "O146", "bonds_angstrom": {"Zr250": 2.063, "Hf122": 2.069, "Zr168": 2.13}, "bond_angles_degrees": [98.9, 107.2, 153.8], "iao_charge": -0.77, "iao_charge_in_the_clean_stack": -0.8}, {"atom": "Zr148", "bonds_angstrom": {"O159": 1.97, "O188": 2.02, "O165": 2.07, "O172": 2.086, "O279": 2.209, "O137": 2.289}, "iao_charge": 1.59, "iao_charge_in_the_clean_stack": 1.63}], "new_bonds_angstrom": {"O159–Zr290": 2.04, "O209–Zr290": 1.99, "O210–Zr290": 2.34, "O235–Zr290": 1.97, "O267–Zr290": 1.96, "O280–Zr290": 2.5}, "broken_bonds_angstrom": {"O146–Zr148": 2.95}, "largest_move_of_a_host_atom_angstrom": {"within 5 Å": 0.65, "beyond": 0.26}, "included_correction_for_periodic_images_eV": 0.0, "near_atoms_angstrom": {"Zr290": [0.0, 0.0, 0.0], "O267": [-1.06, -1.6, 0.38], "O235": [-1.68, 0.77, -0.68], "O209": [0.06, 1.13, 1.64], "O159": [0.8, -0.25, -1.86], "O210": [2.17, -0.89, 0.03], "O280": [1.49, 1.96, -0.45], "Si228": [-0.28, 0.33, 2.99], "Zr250": [2.71, 0.57, -1.45], "O152": [0.8, -0.93, 2.91], "Si198": [1.0, 3.19, 0.49], "O145": [-0.64, 3.31, 0.31], "Si224": [-2.57, -2.19, 0.4], "O194": [-1.88, -0.05, 2.87], "O188": [-1.67, -1.21, -2.81], "Zr278": [-2.72, 2.49, -0.16], "Zr148": [0.15, -0.88, -3.61], "O146": [2.26, 1.17, -3.37], "O165": [-0.36, 1.02, -4.24], "O137": [-0.01, -3.11, -3.11], "O172": [1.91, -1.46, -4.59], "Zr168": [1.18, 2.31, -4.81], "Hf122": [3.52, -0.1, -4.41], "O279": [-0.67, -1.81, -5.44]}}, "change of HSE06's formation energy in a cell of twice the area, eV": -0.04}], "to_add_to_HSE06's_formation_energies_eV": {"with Si from amorphous SiO₂ that is in equilibrium with the element O": -8.58}, "charges_tried_and_not_held": {"HSE06": {"−1": "an electron lay in the stack's own empty states, wholly or in part"}, "r²SCAN": {"−1": "an electron lay in the stack's own empty states, wholly or in part"}}, "agreement_of_the_functionals": {"formation_energies_of_one_sign": "1 of 1"}, "run_times": ["r²SCAN relaxation in our DFT code (289 atoms): 153 s on 16 vCPUs (AMD EPYC).", "search of the defect's forms with the learned potential PET-MAD, 2 runs (289 atoms): 350 to 390 s each on 16 vCPUs (AMD EPYC).", "r²SCAN single point with a search for lower states in our DFT code (289 atoms): 189 s on 32 vCPUs (AMD EPYC).", "r²SCAN rough single points on the proposed forms in our DFT code, 2 runs (289 atoms): 48 to 215 s each on 16 vCPUs (Intel Xeon 6975P-C).", "r²SCAN relaxation in our DFT code, 8 runs (289 atoms): 16 to 40 s each on one H100.", "relaxations with a learned potential, and not DFT, 2 runs (289 atoms): 10 to 17 s each on one shared H100.", "r²SCAN single point with a search for lower states in our DFT code (289 atoms): 30 s on one H100.", "HSE06 relaxation in our DFT code (289 atoms): 484 s on 32 vCPUs (AMD EPYC).", "HSE06 single point with a search for lower states in our DFT code (289 atoms): 1,316 s on 32 vCPUs (AMD EPYC).", "HSE06 relaxation in our DFT code, 3 runs (289 to 578 atoms): 27 to 108 s each on one H100.", "HSE06 single point with a search for lower states in our DFT code (289 atoms): 68 s on one H100.", "HISS single point with a search for lower states in our DFT code (289 atoms): 87 s on one H100.", "HISS single point with a search for lower states in our DFT code (289 atoms): 1,552 s on 32 vCPUs (AMD EPYC).", "TASK single point with a search for lower states in our DFT code (289 atoms): 27 s on one H100.", "TASK single point with a search for lower states in our DFT code (289 atoms): 173 s on 32 vCPUs (AMD EPYC).", "HSE06 relaxation in our DFT code (578 atoms): 70 s on one H200."]}